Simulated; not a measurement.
{"property": "the formation energy and dipole of a step, from a vicinal face", "crystal": "NiAl, in the B2 structure", "terrace": "Al-ended (100)", "step": "the step along [011]", "vicinal_face": "(3 -1 1)", "PBEsol_sizes_ang": {"terraces' width": 6.07, "step's period": 4.05, "step's height": 2.86}, "series": ["The step along [011] on Al-ended NiAl(100), by the terraces' width", "The step along [011] between Al-ended (100) terraces, on the (3 -1 1) faces of B2 crystals, by the crystal"], "method": "Plane-wave PAW DFT in VASP 6.6.1, in r²SCAN+rVV10, PBEsol, RPBE and LDA, with the datasets Al and Ni (made for PBE), a cutoff of 400 eV and 0.3 eV of first-order Methfessel–Paxton smearing, from which the energies are extrapolated to none. In rVV10, b is 11.95. PBEsol relaxed the atoms, keeping their symmetry, until no force passed 0.010 eV/Å, with rough real-space projectors and 32 k-points in the whole zone. Each method's energy is a single point on that structure, stretched to the method's own bulk lattice, on 153 k-points in PBEsol and as dense a mesh in the others. Each slab's energy includes a small correction for the truncation of its Ewald sum. The runs have no spin. There is no spin–orbit, zero-point or thermal term. No reconstruction was tried, though some real faces and edges have one.", "definitions": "A vicinal face is a regular staircase of terraces and steps, each one layer high. The step's energy is the face's energy less that of its terraces, for each period or length of step, so it includes the steps' interaction at this spacing. The terraces' part is read from a straight line through the energies of relaxed flat slabs of 3 to 9 layers, whose single points have 1600 k-points, at as many Ni atoms for the area projected on the terrace. That fit, and the mean that gives the terrace's work function, weight the thicker slabs more. The edge can end at different rows of atoms, and 3 such endings are given, from the lowest in PBEsol up. Each is the one that lacks fewest neighbours for its composition, of those in which each of the layer's planes ends in a whole row. Compositions that are off by 1.5 atoms or more in each period weren't tried, nor edges with a singly bonded atom. No edge with partly filled rows or swapped atoms was tried. An edge with more or less Al has an energy that depends on the chemical potentials. It's given midway between the limits that the pure elements set at 0 K, and at each limit, though other compounds may narrow that range. This terrace's planes have each element in turn, and a layer is one of each. Its surface energy is given at the midway potentials too, where its other ending may be the lower. The dipole is the fall in the work function from the flat terrace's, times the face's area for each period of step and the vacuum's permittivity, and is positive with its positive end outward. Each slab was cut from the bulk crystal with a centre of inversion, so that its two faces are alike, and no atom is held. Lengths are in Å, and atoms are listed from the outermost in. Neighbours are those within 2.98 Å as cut. An atom's move and the mean change in its distances to them are from the slab as cut. Its d centre is the mean energy of its filled d states, relative to the Fermi level.", "known_errors": "This method missed our check against 13 measured step energies, some of which are free energies at high temperature. r²SCAN+rVV10's median error was 17% (PBEsol 11%, LDA 14%, RPBE 41%), within our mark of 20%, but only 61% of clearly different pairs came in the right order, where we asked for 80%. Its eight values on Cu, Ag, Pt and Pb were all within 20%, and two on TiN(100) within 31%. On Nb(110) it was five times the measured value, whose surface probably held oxygen. Its dipoles were 28% under the measured one on Cu(111), and 76% under on Pt(111). In PBEsol tests, steps' energies on Cu(111), Cu(100), Ru(0001), Mo(110) and Ir(111) stayed within ±1.5% in slabs 16 to 24 Å thick. Al's were up to 17% higher at 18 Å than at 24 Å with a denser k-mesh and wider smearing, and their dipoles were up to 3.5 times as large, or of the other sign. From 24 to 36 Å, four of Al's then stayed within ±3%, though their dipoles still moved by 10 to 28%. One on Ir(110) varied by ±9% from 18 to 30 Å, one on Pb(100) by ±10% from 18 to 24 Å, and one on Pb(111) by ±13% from 18 to 36 Å. On wide terraces of Cu and Ag, a k-mesh 1.7 times as dense each way moved them by 1 to 3%. Relaxing in each method moved those on Cu, Ru, Mo and TiN(100) by at most 0.5%. None of 13 steps found a lower structure when shaken in a cell twice as long.", "endings": [{"ending": "the first, in which the atom with fewest neighbours is Al, with 7, and each period has 1 fewer Al atom than the crystal and its terraces would have", "step_energy_meV_per_period": {"r²SCAN+rVV10": 506, "PBEsol": 437, "RPBE": 195, "LDA": 487}, "step_energy_meV_per_ang": {"r²SCAN+rVV10": 125.2, "PBEsol": 107.9, "RPBE": 47.3, "LDA": 121.3}, "agreement": "The methods agree on its sign, and their range is 77% of their mean.", "step_energy_at_the_Ni-rich_limit_meV_per_period": {"r²SCAN+rVV10": -183, "PBEsol": -243, "RPBE": -449, "LDA": -223}, "step_energy_at_the_Al-rich_limit_meV_per_period": {"r²SCAN+rVV10": 1195, "PBEsol": 1116, "RPBE": 839, "LDA": 1197}, "changes_in_PBEsol's_energy_per_period_in_numerical_checks": {"a slab about 13 Å thick in place of 18": "-9 meV (2%)", "a k-mesh about 1.25 times as coarse each way": "-3 meV (1%)", "the two flat slabs of the nearest thicknesses in place of the line through all": "+0 meV (0%)"}, "trial_with_spin": "In r²SCAN+rVV10, on the relaxation's k-mesh and begun with 1 μB on each transition-metal atom, the thinner slab kept no moment over 0.05 μB.", "vicinal_face's_surface_energy_J_per_m2": {"r²SCAN+rVV10": 2.437, "PBEsol": 2.226, "RPBE": 1.821, "LDA": 2.306}, "vicinal_face's_work_function_eV": {"r²SCAN+rVV10": 4.36, "PBEsol": 4.31, "RPBE": 4.17, "LDA": 4.46}, "step_dipole_debye_per_period": {"r²SCAN+rVV10": -0.212, "PBEsol": -0.199, "RPBE": -0.198, "LDA": -0.216}, "change_in_PBEsol's_dipole_on_the_thinner_slab": "+0.003 debye (1%)", "in_PBEsol": {"missing_neighbours_per_period_beyond_the_terraces'": 4.0, "fall_in_the_step's_energy_by_relaxation_meV_per_period": 188, "slab": {"face": "(3 -1 1)", "atoms": {"Al": 19, "Ni": 18}, "thickness_in_the_terrace's_layers": 6.0, "cell_ang": [[4.049, 0.0, 0.0], [2.024, 6.714, 0.0], [0.0, 0.0, 27.5]], "upper_face's_atoms_that_lack_neighbours": ["Al at 5.06 6.43 21.41; 7 neighbours; moved by +0.00 +0.02 -0.11; bonds -2.3%", "Ni at 3.04 2.05 20.91; 8 neighbours; moved by +0.00 -0.09 -0.17; bonds -3.8%; d centre -1.86 eV", "Al at 3.04 4.54 20.71; 10 neighbours; moved by +0.00 -0.04 +0.05; bonds +0.3%", "Ni at 1.01 0.28 20.28; 12 neighbours; moved by +0.00 -0.03 +0.06; bonds -0.4%; d centre -2.28 eV", "Al at 1.01 2.74 19.91; 12 neighbours; moved by +0.00 -0.01 +0.12; bonds +0.4%", "Ni at 5.06 5.19 19.34; 13 neighbours; moved by +0.00 +0.00 -0.02; bonds -0.1%; d centre -2.35 eV"]}}}, {"ending": "the second, in which the atom with fewest neighbours is Al, with 6, and each period has no excess of either element", "step_energy_meV_per_period": {"r²SCAN+rVV10": 500, "PBEsol": 467, "RPBE": 368, "LDA": 460}, "step_energy_meV_per_ang": {"r²SCAN+rVV10": 123.8, "PBEsol": 115.4, "RPBE": 89.3, "LDA": 114.6}, "agreement": "The methods agree on its sign, and their range is 29% of their mean.", "changes_in_PBEsol's_energy_per_period_in_numerical_checks": {"a slab about 13 Å thick in place of 18": "-11 meV (2%)", "a k-mesh about 1.25 times as coarse each way": "+2 meV (0%)", "the two flat slabs of the nearest thicknesses in place of the line through all": "-1 meV (0%)"}, "trial_with_spin": "In r²SCAN+rVV10, on the relaxation's k-mesh and begun with 1 μB on each transition-metal atom, the thinner slab kept no moment over 0.05 μB.", "vicinal_face's_surface_energy_J_per_m2": {"r²SCAN+rVV10": 2.434, "PBEsol": 2.244, "RPBE": 1.919, "LDA": 2.29}, "vicinal_face's_work_function_eV": {"PBEsol": 3.96, "RPBE": 3.89, "LDA": 4.07}, "step_dipole_debye_per_period": {"PBEsol": 0.056, "RPBE": 0.009, "LDA": 0.061}, "left_out": "That work function and the dipole aren't given in r²SCAN+rVV10, where the runs met their tolerance on the energy before the densities had settled enough for those.", "change_in_PBEsol's_dipole_on_the_thinner_slab": "-0.046 debye (83%)", "in_PBEsol": {"missing_neighbours_per_period_beyond_the_terraces'": 6.0, "fall_in_the_step's_energy_by_relaxation_meV_per_period": 127, "slab": {"face": "(3 -1 1)", "atoms": {"Al": 20, "Ni": 17}, "thickness_in_the_terrace's_layers": 5.7, "cell_ang": [[4.049, 0.0, 0.0], [2.024, 6.714, 0.0], [0.0, 0.0, 28.4]], "upper_face's_atoms_that_lack_neighbours": ["Al at 2.02 0.82 22.25; 6 neighbours; moved by +0.00 +0.21 -0.15; bonds -1.5%", "Al at 2.02 5.47 21.50; 9 neighbours; moved by +0.00 -0.02 -0.04; bonds -0.1%", "Ni at 4.05 1.12 21.10; 10 neighbours; moved by +0.00 -0.10 -0.01; bonds -1.5%; d centre -2.51 eV", "Al at 4.05 3.55 20.78; 10 neighbours; moved by +0.00 -0.11 +0.11; bonds +1.2%", "Ni at 4.05 6.03 20.30; 13 neighbours; moved by +0.00 -0.07 +0.05; bonds +0.3%; d centre -2.41 eV", "Al at 2.02 1.82 19.78; 13 neighbours; moved by +0.00 -0.01 -0.03; bonds -0.4%", "Ni at 2.02 4.26 19.41; 13 neighbours; moved by +0.00 -0.02 +0.03; bonds +0.2%; d centre -2.31 eV"]}}}, {"ending": "the third, in which the atom with fewest neighbours is Al, with 4, and each period has 1 more Al atom than the crystal and its terraces would have", "step_energy_meV_per_period": {"r²SCAN+rVV10": 1374, "PBEsol": 1337, "RPBE": 1208, "LDA": 1331}, "step_energy_meV_per_ang": {"r²SCAN+rVV10": 340.1, "PBEsol": 330.1, "RPBE": 292.9, "LDA": 331.7}, "agreement": "The methods agree on its sign, and their range is 13% of their mean.", "step_energy_at_the_Ni-rich_limit_meV_per_period": {"r²SCAN+rVV10": 2063, "PBEsol": 2016, "RPBE": 1852, "LDA": 2041}, "step_energy_at_the_Al-rich_limit_meV_per_period": {"r²SCAN+rVV10": 685, "PBEsol": 657, "RPBE": 563, "LDA": 621}, "changes_in_PBEsol's_energy_per_period_in_numerical_checks": {"a slab about 13 Å thick in place of 18": "+20 meV (2%)", "a k-mesh about 1.25 times as coarse each way": "+2 meV (0%)", "the two flat slabs of the nearest thicknesses in place of the line through all": "-1 meV (0%)"}, "trial_with_spin": "In r²SCAN+rVV10, on the relaxation's k-mesh and begun with 1 μB on each transition-metal atom, the thinner slab kept up to 0.09 μB on an atom, and changed in energy by -12 meV for each period of step, with its terrace and all that lies beneath.", "vicinal_face's_surface_energy_J_per_m2": {"r²SCAN+rVV10": 2.952, "PBEsol": 2.756, "RPBE": 2.396, "LDA": 2.813}, "vicinal_face's_work_function_eV": {"r²SCAN+rVV10": 4.49, "PBEsol": 4.41, "RPBE": 4.32, "LDA": 4.52}, "step_dipole_debye_per_period": {"r²SCAN+rVV10": -0.303, "PBEsol": -0.267, "RPBE": -0.312, "LDA": -0.255}, "change_in_PBEsol's_dipole_on_the_thinner_slab": "+0.021 debye (8%)", "in_PBEsol": {"missing_neighbours_per_period_beyond_the_terraces'": 12.0, "fall_in_the_step's_energy_by_relaxation_meV_per_period": 78, "slab": {"face": "(3 -1 1)", "atoms": {"Al": 21, "Ni": 16}, "thickness_in_the_terrace's_layers": 5.3, "cell_ang": [[4.049, 0.0, 0.0], [2.024, 6.714, 0.0], [0.0, 0.0, 29.3]], "upper_face's_atoms_that_lack_neighbours": ["Al at 1.01 1.57 23.13; 4 neighbours; moved by +0.00 +0.05 -0.16; bonds -3.9%", "Al at 5.06 6.57 22.40; 8 neighbours; moved by +0.00 +0.16 -0.02; bonds -0.5%", "Al at 3.04 4.47 21.57; 9 neighbours; moved by +0.00 -0.11 +0.02; bonds +1.0%", "Ni at 1.01 0.18 21.12; 11 neighbours; moved by +0.00 -0.13 +0.00; bonds -0.8%; d centre -2.52 eV", "Al at 1.01 2.70 20.70; 11 neighbours; moved by +0.00 -0.04 +0.01; bonds -0.5%", "Ni at 5.06 5.18 20.33; 13 neighbours; moved by +0.00 -0.01 +0.07; bonds +0.3%; d centre -2.37 eV", "Al at 3.04 0.92 19.84; 13 neighbours; moved by +0.00 +0.00 +0.01; bonds +0.0%", "Ni at 3.04 3.36 19.40; 13 neighbours; moved by +0.00 +0.00 +0.01; bonds +0.0%; d centre -2.38 eV"]}}}], "terrace's_surface_energy_J_per_m2": {"r²SCAN+rVV10": 2.364, "PBEsol": 2.176, "RPBE": 1.891, "LDA": 2.227}, "terrace's_work_function_eV": {"r²SCAN+rVV10": 4.06, "PBEsol": 4.04, "RPBE": 3.91, "LDA": 4.16}, "crystal's_formation_energy_eV_per_formula_unit": {"r²SCAN+rVV10": -1.38, "PBEsol": -1.36, "RPBE": -1.29, "LDA": -1.42}, "bulk_lattices_ang": {"r²SCAN+rVV10": {"a": 2.857}, "PBEsol": {"a": 2.863}, "RPBE": {"a": 2.916}, "LDA": {"a": 2.837}}, "doubts": ["Some of these results are doubtful; see the notes after them."], "notes_on_the_results": {"doubts": ["Of the second ending: The thinner slab moves PBEsol's dipole of 0.056 debye by 0.046, so the dipoles are only rough.", "Of the third ending: In r²SCAN+rVV10, spin lowers the thinner slab by 12 meV for each period of step, so that method's values, which are without spin, aren't of its lowest state. The other methods weren't tried with spin."]}, "run_times": ["r²SCAN+rVV10 fit of a bulk lattice, in VASP, 3 runs (1 to 2 atoms): 113 to 470 s each on 16 vCPUs (AMD EPYC).", "PBEsol fit of a bulk lattice, in VASP, 3 runs (1 to 2 atoms): 15 to 123 s each on 16 vCPUs (AMD EPYC).", "RPBE fit of a bulk lattice, in VASP, 3 runs (1 to 2 atoms): 18 to 62 s each on 16 vCPUs (AMD EPYC, Intel Xeon).", "LDA fit of a bulk lattice, in VASP, 3 runs (1 to 2 atoms): 18 to 122 s each on 16 vCPUs (AMD EPYC).", "PBEsol relaxation of a slab, in VASP, 3 runs (37 atoms): 270 to 303 s each on 32 vCPUs (AMD EPYC).", "r²SCAN+rVV10 single point of a slab, in VASP, 3 runs (37 atoms): 1,040 to 1,735 s each on 32 vCPUs (AMD EPYC, Intel Xeon).", "PBEsol relaxation of a slab, in VASP, 10 runs (7 to 27 atoms): 84 to 650 s each on 16 vCPUs (AMD EPYC, Intel Xeon).", "r²SCAN+rVV10 single point of a slab, in VASP, 11 runs (7 to 27 atoms): 354 to 1,929 s each on 16 vCPUs (AMD EPYC, Intel Xeon).", "PBEsol single point of a slab, in VASP, 6 runs (37 atoms): 349 to 596 s each on 32 vCPUs (AMD EPYC, Intel Xeon).", "PBEsol single point of a slab, in VASP, 10 runs (7 to 27 atoms): 94 to 807 s each on 16 vCPUs (AMD EPYC, Intel Xeon).", "RPBE single point of a slab, in VASP, 3 runs (37 atoms): 514 to 636 s each on 32 vCPUs (AMD EPYC).", "RPBE single point of a slab, in VASP, 7 runs (7 to 19 atoms): 76 to 851 s each on 16 vCPUs (AMD EPYC).", "LDA single point of a slab, in VASP, 3 runs (37 atoms): 494 to 877 s each on 32 vCPUs (AMD EPYC, Intel Xeon).", "LDA single point of a slab, in VASP, 7 runs (7 to 19 atoms): 82 to 6,481 s each on 16 vCPUs (AMD EPYC)."]}